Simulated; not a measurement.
{"formula": "Cd5MnCl12", "space_group": "C2/m", "property": "magnetic ground state among collinear orders", "method": {"name": "r²SCAN+U+rVV10 (U = 1.7 eV on Mn)", "program": "dft", "known_error": "On oxides and halides with a U in our tests, it told rightly whether a magnet has a net moment or is an antiferromagnet in 158 of 184, missed measured ordered moments by 0.3 μB on average, and gave an order to 10 of 11 that really have none. Its competing phases and elements may have used any of our builds. Put on one zero, their energies agreed within 0.13 meV per atom in nine of ten, but about one magnetic run in fifty ended in another state."}, "notes": ["The moments are spins alone, and a site's is that within a sphere whose radius is about 0.4 of its atom's shortest bond.", "In our tests on five chlorides and bromides, the gap in r²SCAN with a U was up to 1.5 eV too narrow."], "caution": "Some of these results are doubtful; see the notes after them.", "structure": {"cell": {"a": 6.596, "b": 11.425, "c": 11.841, "beta": 79.29}, "sites": [["Cd", "2a", 0, 0, 0], ["Cd", "4g", 0, 0.3333, 0], ["Cd", "4h", 0, 0.1667, 0.5], ["Mn", "2d", 0, 0.5, 0.5], ["Cl", "4i", 0.1359, 0, 0.6212], ["Cl", "4i", 0.2916, 0, 0.1245], ["Cl", "8j", 0.1215, 0.3381, 0.6212], ["Cl", "8j", 0.208, 0.1668, 0.8754]], "relaxed_in": "r²SCAN+U+rVV10 (U = 1.7 eV on Mn)", "starting_structure": "a calculated one from the Alexandria database"}, "values": {"magnetic_order": "ferromagnetic", "kind_of_order_is_decided_in_this_method": false, "net_moment_μB_per_formula_unit": 5.0, "magnetisation_T": 0.13, "site_moments_μB": {"Mn": 4.51}, "list_of_orders": [{"order": "spins opposed in 2/3 of the Mn–Mn pairs at 6.60 Å and all at 11.84 Å", "energy_meV_per_magnetic_atom": -0.2}, {"order": "spins opposed in 2/3 of the Mn–Mn pairs at 6.60 Å and none at 11.84 Å", "energy_meV_per_magnetic_atom": -0.2}, {"order": "spins opposed in none of the Mn–Mn pairs at 6.60 Å and all at 11.84 Å", "energy_meV_per_magnetic_atom": 0.0}, {"order": "parallel spins", "energy_meV_per_magnetic_atom": 0}]}, "ground_state": {"method": "r²SCAN+U+rVV10", "program": "dft", "energy_above_hull_meV_per_atom": 2}, "notes_on_the_results": {"notes": ["By their coarse meshes of k-points, the list's energies can be several meV off.", "The lowest orders that were compared lie within 1 meV per magnetic atom of each other, so in this method the crystal would order only below about 10 K, if at all, unless other pairs of spins couple more strongly.", "The magnetic order is undecided, since the lowest states are too close to rank with confidence. One of them has opposed spins and no net moment, and the values are for another.", "No state is clearly lower than this one, of those found from ten collinear starts. The list's distances and energies, per Mn, are from rougher runs with fewer k-points, on the structure relaxed from parallel spins. With the full k-points, and relaxed only where that promised a gain, the best other state lies 0.2 meV per Mn lower. That is so slight that parallel spins are shown by convention."]}}